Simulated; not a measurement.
{"formula": "Mg2HgZnS4", "space_group": "I-42m", "property": "piezoelectric response", "method": {"name": "r²SCAN, from the Berry phases and stresses of strained cells, the Born charges and the vibrations at Γ, at 0 K", "program": "dft", "known_error": "In our tests of r²SCAN on three crystals like wurtzite, d₃₃ was 2 to 20% from the measured one, and a soft crystal's coefficients, or those whose electrons' and atoms' parts largely cancel, can be much further off."}, "notes": ["The coefficients are the independent ones of one domain, in Voigt's notation, with x along a and y in the plane of a and b. e is for a held strain, and d for a free crystal.", "The values leave out spin–orbit coupling.", "The remaining notes are on the crystal's structure and ground state.", "The gap in r²SCAN is typically 20 to 30% too narrow, by our tests."], "values": {"largest_longitudinal_e_C_per_m2": 0.36, "largest_longitudinal_d_pC_per_N": 5.6, "largest_shear_d_pC_per_N": 10.1, "size_of_hydrostatic_d_pC_per_N": 0.0, "largest_longitudinal_g_mV_m_per_N": 65.8, "largest_thickness_coupling_k2_percent": 1.5, "largest_shear_thickness_coupling_k2_percent": 3.7, "largest_clamped_film_e31f_C_per_m2": 0.34, "largest_harvesting_figure_GPa": 1.4, "e_C_per_m2": {"e14": -0.3, "e36": -0.34}, "d_pC_per_N": {"d14": -9.5, "d36": -10.1}, "elastic_constants_GPa": {"C11": 82.2, "C12": 56.4, "C13": 54.7, "C33": 77.2, "C44": 31.6, "C66": 33.3}}, "structure": {"cell": {"a": 5.691, "c": 11.155}, "sites": [["Mg", "4d", 0, 0.5, 0.25], ["Hg", "2a", 0, 0, 0], ["Zn", "2b", 0, 0, 0.5], ["S", "8i", 0.2326, 0.2326, 0.374]], "relaxed_in": "r²SCAN", "starting_structure": "a calculated one from the Alexandria database"}, "ground_state": {"method": "r²SCAN", "program": "dft", "energy_above_hull_meV_per_atom": 29, "magnetic_order": "none"}, "notes_on_the_results": {"notes": ["The longitudinal e is largest in size along (x, y, z) = (0.58, 0.58, 0.58), at −0.36 C/m². Of that, +0.67 comes from the electrons with the atoms held, and −1.03 from the atoms' shifts.", "A plate's most nearly longitudinal thickness vibration has a coupling k² of up to 1.5%, with the plate's normal along (x, y, z) = (0.57, 0.57, 0.59). Along it, the static permittivity with the cell held is 9.3, and the stiffness against stretching is 107 GPa. A shear thickness vibration's k² is up to 3.7%, with the normal along (x, y, z) = (0.70, 0.00, 0.71). Its motion is along (x, y, z) = (0.00, 1.00, 0.00), with an e of 0.32 C/m² in size and a stiffness at zero field of 32.5 GPa. The static permittivity along that normal is 9.2.", "In a film that its substrate holds in the plane, the transverse coefficient e₃₁,f, which is the charge on its faces for a stretch in the plane, is up to 0.34 C/m² in size, with the film's normal along c. With that normal, e₃₁,f is −0.34 C/m² for a stretch along (x, y, z) = (0.71, 0.71, 0.00), against +0.34 for one across that. Of the −0.34, +0.58 comes from the electrons with the atoms held, and −0.92 from the atoms' shifts. The harvesting figure e₃₁,f²/ε is up to 1.4 GPa, with the normal along c, where the film's relative permittivity is 9.2.", "In size, the largest longitudinal d is 5.6 pC/N, along (x, y, z) = (0.58, 0.58, 0.58). The largest voltage coefficient g of a plate with electrodes on its faces, which is d over the free crystal's permittivity, both along its normal, is 65.8 mV m/N, along (x, y, z) = (0.58, 0.58, 0.58). The largest shear coefficient of any cut is 10.1 pC/N in size, with the field along c, and the shear in the plane normal to the field. The crystal isn't polar, so an equal pressure on all sides gives no polarisation."]}, "run_times": {"this_property": ["r²SCAN DFPT Γ-point phonons, permittivity and Born charges with their ground state (8 atoms, 75 k-points, further k-points of its own for the field's response): 23 s on 16 vCPUs (AMD EPYC).", "r²SCAN single point with Berry-phase polarisation, 5 runs (8 atoms, 5×5×5 k-mesh): 17 to 26 s each on 4 vCPUs (AMD EPYC), summing to 1.9 min.", "Together these used 14 vCPU-minutes."]}}